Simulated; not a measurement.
{"formula": "Ti8PdSi2Bi4", "space_group": "I-42m", "property": "relaxed structure and formation energy", "method": {"name": "r²SCAN", "program": "dft", "known_error": "On compounds other than oxides and halides in our tests, it missed measured formation enthalpies by 0.06 eV per atom and volumes by 1.6% on average. Its competing phases and elements may have used any of our builds. Put on one zero, their energies agreed within 0.13 meV per atom in nine of ten, but about one magnetic run in fifty ended in another state."}, "notes": ["A learned potential took the relaxation's first steps, and DFT finished it. No distortion of lower symmetry was looked for, except any that an order of spins or orbitals brings, so the crystal may be unstable against one.", "The values with spin–orbit coupling rest on a further run, with no atom moved and the spins started along c. All the others leave it out. In our tests on four compounds of Pb, formation energies lay 0.12 eV per atom below measured enthalpies on average without the coupling, and 0.03 below with it.", "The hull is built from a list of measured and predicted phases of these elements, in the same method. Most of those were relaxed by a learned potential and then loosely by DFT, which in a few left the potential's cell as it was.", "In our tests the cohesive energies of 22 transition metals missed by 0.4 eV per atom on average, and a compound carries its elements' errors in proportion.", "Without spin–orbit coupling, which lowers free atoms of Tl, Pb, Bi and Po, the cohesive energy is too high.", "The states at the Fermi level are averaged over about 0.1 eV.", "Our list of phases has no other structure of this formula, so none was compared."], "caution": "Some of these results are doubtful; see the notes after them.", "structure": {"cell": {"a": 10.573, "c": 5.028}, "sites": [["Ti", "16j", 0.0758, 0.3, 0.2434], ["Pd", "2a", 0, 0, 0], ["Si", "4c", 0, 0.5, 0], ["Bi", "8i", 0.1526, 0.1526, 0.718]], "relaxed_in": "r²SCAN", "before_relaxation": {"source": "a calculated one, made by putting other elements into a structure from the Materials Project or the Crystallography Open Database and relaxing it with the learned potential PET-OMat", "space_group": "I-42m", "cell": {"a": 10.664, "c": 5}, "sites": [["Ti", "16j", 0.0761, 0.3009, 0.242], ["Pd", "2a", 0, 0, 0], ["Si", "4c", 0, 0.5, 0], ["Bi", "8i", 0.1531, 0.1531, 0.7166]]}}, "values": {"formation_energy_eV_per_atom": -0.483, "energy_above_hull_meV_per_atom": 38, "cohesive_energy_eV_per_atom": 4.49, "band_gap_eV": 0.0, "states_at_fermi_level_per_eV_per_atom": 0.74, "unenhanced_sommerfeld_coefficient_mJ_per_K2_per_mol_of_atoms": 1.75, "density_g_per_cm3": 8.16, "volume_Å3_per_atom": 18.74, "magnetic_order": "antiferromagnetic", "kind_of_order_is_decided_in_this_method": true, "net_moment_μB_per_formula_unit": 0.0, "formation_energy_with_spin_orbit_eV_per_atom": -0.456, "band_gap_with_spin_orbit_eV": 0.0, "states_at_fermi_level_with_spin_orbit_per_eV_per_atom": 0.73, "dimensions_of_bonding": 3, "is_polar": false, "nearest_neighbours_Å": {"Si–Si": 2.51, "Ti–Si": 2.57, "Pd–Bi": 2.69}, "neighbours": {"Ti": "2 Si at 2.57 and 2.60 Å (58° apart), 4 Bi at 2.88 to 3.17 Å and 7 Ti at 2.93 to 3.35 Å", "Pd": "4 Bi at 2.69 Å [tetrahedron, angles 106 to 116°]", "Si": "2 Si at 2.51 Å and 8 Ti (4 at 2.57 and 4 at 2.60 Å)", "Bi": "1 Pd at 2.69 Å and 8 Ti at 2.88 to 3.17 Å"}, "shortest_distances_of_other_pairs_Å": {"Ti–Pd": 3.49, "Bi–Bi": 3.85}, "lowest_mixture_of_other_formulas": [{"formula": "Ti4SiBi2", "space_group": "I4/mcm", "share_of_atoms": 0.887, "formation_energy_eV_per_atom": -0.508, "structure_is_by_analogy": true}, {"formula": "TiPd3", "space_group": "P6_3/mmc", "share_of_atoms": 0.08, "formation_energy_eV_per_atom": -0.658, "structure_is_from": "the Materials Project"}, {"formula": "TiPdSi", "space_group": "Pnma", "share_of_atoms": 0.02, "formation_energy_eV_per_atom": -0.869, "structure_is_from": "the Materials Project"}, {"formula": "Bi", "share_of_atoms": 0.013}], "energy_above_that_mixture_meV_per_atom": 38}, "notes_on_the_results": {"notes": ["The formation energy is relative to ω-Ti (lower in r²SCAN than its usual form), fcc Pd (ferromagnetic in r²SCAN, unlike the real metal; the moments lower that metal by about 10 meV per Pd atom), diamond Si and rhombohedral Bi.", "DFT often gives a metal weak moments that the real one lacks, so this one's may not be real."]}, "run_times": {"relaxation_and_ground_state": ["The learned potential PET-MAD, first guess at the structure, which DFT may not use (15 atoms): 12 s on 4 vCPUs (AMD EPYC).", "r²SCAN single point, 3 runs (15 atoms): from 22 s (160 k-points, light settings) to 33 s (160 k-points, spin-polarised, light settings) on 4 vCPUs (AMD EPYC), summing to 86 s.", "r²SCAN single point, 32 runs (spin-polarised): from 16 s to 85 s (both of those: 15 atoms, 160 k-points, light settings) on 16 vCPUs, summing to 21 min.", "r²SCAN relaxation (15 atoms, 160 k-points, spin-polarised, 5 steps): 26 s on 16 vCPUs (AMD EPYC).", "r²SCAN single point with band energies (30 atoms, 160 k-points, bands at 72 k-points, spin-polarised): 2.6 min on 16 vCPUs (AMD EPYC).", "r²SCAN single point with density of states (30 atoms, 32 k-points, 256-point k-mesh for the density of states, spin-polarised): 40 s on 16 vCPUs (AMD EPYC).", "r²SCAN+SOC single point with density of states (30 atoms, 32 k-points, 256-point k-mesh for the density of states): 2.4 min on 16 vCPUs (AMD EPYC).", "Together these used 7.4 vCPU-hours."]}}